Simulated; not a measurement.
{"formula": "SnS2", "space_group": "P-3m1", "property": "the optical frequencies, with the atoms that move in each", "method": {"name": "lattice dynamics at Γ, starting from the crystal as relaxed in PBE+D3", "program": "our DFT code", "run_in": "PBE+D3", "as_run": ["Our DFT code calculated the vibrations at Γ by perturbation theory in PBE+D3, for the relaxed crystal."], "in_general": "The harmonic frequencies at the zone centre of the primitive cell are calculated in the ground state's own method and magnetic order, for a metal or an insulator. They leave out the longitudinal shift, anharmonicity and the rest of the zone, so they can't show that a crystal is stable. Against 15 or more crystals' measurements, r²SCAN's and HSE06's highest frequency was typically 2 or 3% off, more if soft. Our DFT code gives the force constants, or VASP the forces on displaced atoms, from which our own scripts take them. The scripts impose the crystal's symmetry and the acoustic sum rule, and find the modes."}, "notes": ["Our DFT code calculated the vibrations at Γ by perturbation theory in PBE+D3, for the relaxed crystal."], "structure": {"cell": {"a": 3.669, "c": 5.806}, "sites": [["Sn", "1a", 0, 0, 0], ["S", "2d", "1/3", "2/3", 0.2546]], "relaxed_in": "PBE+D3", "starting_structure": "a measured one from the Crystallography Open Database"}, "values": {"lowest_optical_vibration_at_Γ_in_cm⁻¹": 201, "highest_vibration_at_Γ_without_the_longitudinal_shift_in_cm⁻¹": 333}, "notes_on_the_results": {"notes": ["Optical vibrations at Γ in cm⁻¹, each with the element that has the largest share of its kinetic energy: 201 (×2, 65% S), 207 (×2, 100% S), 307 (100% S), 333 (65% S). In a polar crystal these are the transverse frequencies.", "Each element's frequency in cm⁻¹, if one of its atoms moved in every primitive cell, all in step, with the other atoms held, as a root mean square over sites and directions: Sn 150 and S 225. That leaves out the forces between an atom and its own copies, the nearest 3.7 Å away, so an atom that moved alone could be far faster. The root mean square of all the frequencies at Γ, with the three acoustic ones as zero, is 203 cm⁻¹."]}, "run_times": {"this_calculation": ["Our DFT code, PBE+D3 DFPT Γ-point phonons with their ground state (3 atoms, 288 k-points): 9 s on 4 vCPUs (Intel Xeon)."]}}